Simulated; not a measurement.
{"material": "amorphous Si₇₉Al₂₁ oxynitride with 60% N", "nominal_atomic_percent": {"Al": 8.54, "N": 35.59, "O": 23.72, "Si": 32.14}, "how_its_cells_were_made": "The learned potential PET-MAD-S 1.6 cooled 6 melts of about 98 atoms (starting temperature 3800 to 4400 K) at 83 to 96 K/ps, with its pressure corrected to DFT's, to 45% of their starting temperature, and then to 300 K in a few ps. VASP, in r²SCAN+rVV10 without spin, then relaxed each glass's atoms and volume at 0 K. Springs kept the hot anions from pairing. So fast a quench leaves more disorder than a real glass has, and the composition may really crystallise or unmix.", "cell": "Number 4 of 6. One cell's values scatter about the glass's.", "atoms_in_the_cell": {"Al": 9, "N": 35, "O": 23, "Si": 31}, "structure": {"method": "A learned potential's quench, last relaxed in r²SCAN+rVV10 by our DFT code.", "cubic_cell_side_angstrom": 10.318, "positions_angstrom": {"Al": [[5.75, 0.63, 6.84], [0.06, 9.93, 10.11], [6.97, 8.67, 9.83], [4.79, 0.13, 2.16], [7.77, 2.32, 6.46], [3.5, 6.5, 8.8], [7.81, 5.43, 9.54], [0.3, 9.21, 2.37], [6.95, 4.56, 4.06]], "N": [[3.04, 7.09, 0.12], [9.73, 4.28, 5.77], [3.55, 3.41, 3.1], [9.87, 7.45, 2.45], [1.22, 3.17, 7.48], [4.19, 4.25, 7.83], [6.05, 5.18, 5.66], [9.5, 10.19, 1.37], [8.87, 2.57, 7.82], [5.31, 1.18, 3.74], [3.47, 7.51, 4.82], [3.48, 1.33, 1.28], [7.82, 1.47, 10.19], [0.5, 6.57, 4.78], [3.8, 8.84, 2.23], [1.97, 5.59, 8.48], [10.09, 4.5, 2.99], [4.22, 9.98, 6.77], [7.32, 0.55, 5.7], [9.52, 4.96, 8.67], [0.98, 0.6, 6.45], [6.21, 9.96, 8.53], [0.83, 5.37, 0.61], [4.35, 7.65, 7.71], [5.07, 1.93, 9.57], [6.04, 2.57, 7.1], [3.77, 9.68, 9.77], [7.83, 2.96, 4.63], [8.03, 6.18, 4.29], [6.37, 10.19, 0.98], [3.55, 4.4, 0.88], [2.23, 6.38, 2.65], [9.32, 8.86, 6.89], [1.86, 8.13, 6.58], [4.93, 6.25, 2.51]], "O": [[4.16, 3.07, 5.48], [5.75, 7.62, 0.17], [2.49, 5.25, 6.0], [0.99, 9.78, 8.57], [1.44, 9.2, 0.89], [2.64, 1.58, 8.78], [7.37, 5.77, 0.91], [0.85, 9.81, 3.92], [8.48, 6.39, 6.67], [2.68, 1.23, 4.38], [0.15, 1.44, 9.4], [0.14, 2.03, 4.28], [6.1, 3.97, 2.68], [7.66, 7.16, 8.84], [6.56, 4.31, 9.11], [1.28, 2.83, 1.46], [7.06, 7.88, 2.41], [8.72, 9.19, 9.46], [6.78, 8.14, 5.97], [8.51, 8.9, 4.24], [7.87, 1.15, 2.84], [0.04, 7.37, 9.01], [9.27, 3.4, 0.45]], "Si": [[0.52, 5.82, 9.28], [3.02, 8.68, 0.68], [3.96, 2.17, 4.17], [9.94, 3.84, 7.44], [4.6, 9.22, 8.33], [7.05, 6.54, 5.8], [2.02, 6.76, 5.53], [3.59, 8.45, 6.31], [5.43, 3.29, 8.65], [9.01, 7.99, 8.37], [3.61, 1.07, 9.94], [1.17, 0.83, 4.74], [9.63, 3.39, 4.3], [6.32, 0.83, 9.85], [8.4, 7.6, 3.24], [0.72, 9.31, 7.02], [0.15, 3.98, 1.37], [6.97, 1.44, 4.1], [3.66, 7.36, 3.11], [4.61, 4.54, 2.33], [9.43, 5.9, 5.42], [0.55, 6.21, 3.07], [1.22, 1.45, 7.99], [5.12, 3.95, 6.38], [8.0, 0.53, 1.36], [2.9, 2.89, 1.62], [2.47, 5.78, 1.02], [2.44, 4.38, 7.43], [9.07, 2.33, 9.51], [8.05, 9.25, 5.75], [6.23, 6.8, 1.46]]}}, "density": {"method": "The volume that VASP's r²SCAN+rVV10 gave after the learned potential's quench.", "known_error": "It was 4% from the measured density (root mean square) in 45 oxide glasses and dense films.", "g_per_cm3": 2.98}, "thermal_conductivity": {"method": "Calculated by the harmonic theory of Allen and Feldman, in r²SCAN+rVV10 without spin, by our plane-wave PAW DFT code. That relaxed the cell's atoms again at its volume, to 0.003 eV/Å, and found its force constants by perturbation theory, at 500 eV and Γ. They were interpolated to 4×4×4 wavevectors, with the long-ranged forces of the Born charges. A mode's diffusivity sums its couplings to the others by the heat flux, and we gave that sum's delta function a Gaussian's standard deviation of 1.8 meV, which is four spacings of the lower half of the modes. The modes have Bose–Einstein statistics, and the structure is frozen at every temperature. Anharmonicity, the long free paths of sound waves, any electrons' heat and a film's interfaces are left out.", "known_error": "It usually reads low, and it failed its check on films. For about 55 bulk oxide glasses at room temperature, it gave a median 0.8 of the measured value, and 0.65 to 1.1 for eight in ten. About a quarter of those were measured as diffusivities, which we multiplied by our own heat capacities. For 19 oxide and nitride films the median was 0.8 too, but that range was 0.5 to 1.6, and it predicted the changes between one laboratory's films no better than assuming none. In–Zn and In–Ga–Zn oxides read 0.45 to 0.75, and no oxide of Hf or Zr could be checked. Other temperatures are nearly unchecked, and the cold values can be much lower still, as Si₃N₄'s was at 100 K.", "at_300_k_w_per_m_k": 1.29, "along_x_y_and_z_at_300_k_w_per_m_k": [1.32, 1.28, 1.27], "by_temperature_w_per_m_k": {"100 K": 0.482, "150 K": 0.775, "200 K": 0.998, "250 K": 1.17, "300 K": 1.29, "400 K": 1.46, "500 K": 1.56, "600 K": 1.63}}, "dielectric_response": {"method": "Perturbation theory in r²SCAN+rVV10 by our DFT code, on a shifted 2×2×2 mesh, with the ions' part from the harmonic modes at Γ. One soft mode can dominate that part in a cell.", "known_error": "These weren't themselves checked against measurements. In 356 oxide cells both constants were a median 2% above those of a method in VASP, whose static constant erred by about 25% against measured oxides. That one was 1.6 to 1.8 times too high for five of nine films with much La or Zr, and only 0.4 to 0.6 of the four highest measured constants, those of Nb₂O₅, SrTa₂O₆, LaLuO₃ and a bismuth borate.", "electronic_dielectric_constant": 3.5, "static_dielectric_constant": 8.56, "mean_born_charges_e": {"Al": 2.86, "N": -2.33, "O": -1.94, "Si": 3.24}}, "run_times": ["r²SCAN+rVV10 relaxation, perturbation theory with a field and Allen–Feldman sums in our DFT code (98 atoms): 328 s on 16 vCPUs (AMD EPYC)."]}